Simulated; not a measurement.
{"formula": "TlAgTe2", "space_group": "I-4m2", "property": "the band gap in LAK, TASK, mTASK or HLE17, semilocal stand-ins for a hybrid", "method": {"name": "a meta-GGA made for gaps, starting from the crystal as relaxed in r²SCAN+rVV10", "program": "VASP 6.6.1", "settings": {"functional": "TASK"}, "run_in": "TASK", "in_general": "Each meta-GGA is self-consistent on the ground state's structure and magnetic order, without spin–orbit coupling. In our tests against measured gaps, mean errors for s–p semiconductors and wide-gap insulators were: TASK +0.1 and −0.5 eV, mTASK +0.4 and +0.5, LAK −0.2 and −2.4, HLE17 −0.3 and −1.7, and r²SCAN −0.6 and −2.5. All were low for oxides with empty d shells, and TASK averaged −0.7 in oxides and fluorides. VASP gives the levels, and our own scripts find the band edges. Any check in GPAW calls Libxc through a wrapper of our own for LAK and HLE17, and makes some of its PAW files afresh."}, "caution": "Some of these results are doubtful; see the notes after them.", "values": {"band_gap_in_TASK_in_eV": 0, "excess_of_the_least_direct_gap_over_the_band_gap_in_TASK_in_eV": null}, "structure": {"cell": {"a": 3.516, "c": 18.803}, "sites": [["Tl", "2a", 0, 0, 0], ["Ag", "2c", 0, 0.5, 0.25], ["Te", "4e", 0, 0, 0.3653]], "relaxed_in": "r²SCAN+rVV10", "starting_structure": "a calculated one from the Materials Project"}, "notes_on_the_results": {"notes": ["Band gap in TASK, by VASP, on the structure that r²SCAN+rVV10 gave: none, so it is a metal. It was run without spin, as the ground state has no moments, so a gap that needs moments, as a Mott insulator's does, would be missed.", "Band gap in r²SCAN+rVV10 itself, by our DFT code in the ground state: none, so it is a metal."], "on_the_method": {"caveats": ["This structure dates from 1964 and is doubtful: its published cell changes greatly when it is relaxed."]}}, "run_times": {"this_calculation": ["VASP, TASK ground state and band-edge search (4 atoms, 243 k-points): 2.2 min on 16 vCPUs (AMD EPYC)."]}}